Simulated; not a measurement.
{"material": "amorphous SiO₂/largely crystalline HfO₂ with an oxide layer of 75% Lu and 25% Sn", "family": "dipole layers between amorphous silica and largely crystalline hafnia", "design": {"dopant": "Sn", "codopant": "Lu", "share": 75}, "added_cations_1e14_per_cm2": {"Lu": 5.44, "Sn": 1.81}, "method": "Learned potentials made this structure. NEP89 quenched the two films, and PET-MAD relaxed them, and then, with every mass set to 25 u, melted the middle of the stack at 5000 K, held it at 3200 K for 4.5 ps, cooled it to 1400 K in 9 ps and then to 100 K, and relaxed it. r²SCAN at 500 eV (PAW, Γ point, dipole correction) then relaxed it for up to 12 steps, towards 0.12 eV/Å. Atoms tagged 0 stayed where the potentials put them, and those tagged 2 moved as one body. The undoped stacks' and crystalline oxides' values were calculated beforehand in the DFT code, with the same PAW files. A threshold shift is the vacuum step of a blank, which is the same stack with a layer of HfO₂, less this stack's.", "check_against_measurements": "This method missed its check: for six elements, differences between mean shifts were 0.32 V off, where 0.25 was allowed and predicting no change gives 0.44. That supports a large change's direction, and not its size. The other quantities are unchecked. No measured shift was compared for Lu. No measured shift was compared for Sn.", "limits": "There is no silicon channel, gate metal or fixed charge, and the layer was put at the interface by hand. The potentials have no explicit long-range electrostatics. PET-MAD's energies favour large dipoles more than r²SCAN's do, so it probably exaggerates differences between layers. The slab's free faces can set its gap. The melt's height is fixed by an assumed volume for each oxide, which the added thickness mostly repeats.", "note": "This is one small glass. Its step scatters from glass to glass by 0.6 to 1.2 V, depending on the layer, so only the mean of many is a prediction. A state's shares are as the DFT code divides it among the atoms, and another division would give other shares.", "zero_of_the_shifts": "The blank only adds HfO₂ to HfO₂, which should shift nothing, yet its vacuum step lies 0.26 ± 0.05 V from that of the stack with no layer, for an unknown cause. So the zero of these shifts is unsure by about that much, and those from the blank were mostly more negative than the measured ones.", "threshold_shift_of_all_cells_V": {"mean": -0.332, "standard_error": 0.072, "cells": 120, "mean_from_the_stack_with_no_layer": -0.061}, "r2SCAN": {"vacuum_step_hafnia_less_silica_eV": -1.654, "slab_gap_eV": 1.447, "highest_filled_state_shares": {"Si": 0.02, "O": 0.91, "Hf": 0.01, "Lu": 0.06, "Sn": 0.01}, "lowest_empty_state_shares": {"Si": 0.03, "O": 0.52, "Hf": 0.02, "Lu": 0.02, "Sn": 0.41}, "threshold_shift_V": -0.748, "largest_force_left_eV_per_angstrom": 1.746, "dopants": {"Lu": {"effective_coordination_number": 5.04, "oxygen_bond_angstrom": 2.177, "share_of_its_oxygens_on_Si": 0.57, "share_of_its_oxygens_on_Hf": 0.5}, "Sn": {"effective_coordination_number": 4.79, "oxygen_bond_angstrom": 2.054, "share_of_its_oxygens_on_Si": 0.5, "share_of_its_oxygens_on_Hf": 0.4}}, "Si_O_Si_bridges": 39, "oxygens_on_one_Si": 19, "O_O_bonds": 0}, "structure_from_the_learned_potentials": {"cell_angstrom": [10.5, 10.5, 29.0], "elements": "Si O O O O O Si Si Si O O Si O O O O Si O Si O O Si Si O O O Si O O Si O O Si Si O Si O Si O O Si Si Si O O O O O Si O O O O O O O O O Si O O O Si O Si O Si O O O Si O Hf Hf Hf O O O O O O O O O O O O Hf Hf Hf O O Hf Hf Hf O Hf Hf O Hf Hf O O O O O Hf O O O Hf Hf O Hf O O O Hf O Hf O O O O O O O O Hf O O O O O O Hf Hf Hf O Hf O O O O O O O O O Lu O Lu O Lu Lu Lu Sn O O O Sn O O O Lu", "tags": "111000101110100101011000000101000111100011001001010100101011011010010101222211222112211111121122212121211122111121112212211112222212212122211122111111111111111111111", "positions_angstrom": [[9.276, 5.382, 11.341], [8.885, 5.218, 9.774], [4.744, 0.829, 10.16], [1.648, 9.165, 5.544], [3.771, 7.743, 5.166], [7.476, 1.032, 5.807], [1.088, 2.15, 16.248], [8.667, 5.42, 8.22], [9.503, 6.572, 14.868], [9.748, 9.298, 11.931], [4.439, 4.417, 13.251], [5.131, 8.196, 5.953], [1.589, 0.083, 12.538], [7.151, 5.95, 8.1], [3.136, 3.356, 7.109], [7.265, 8.827, 12.941], [9.757, 3.975, 6.198], [8.687, 4.129, 12.127], [4.71, 3.02, 7.081], [4.712, 3.791, 10.725], [1.861, 4.378, 9.252], [0.182, 9.459, 6.16], [2.316, 7.725, 5.862], [6.136, 0.165, 7.829], [9.752, 8.157, 5.822], [8.655, 4.036, 7.386], [6.038, 0.501, 6.269], [10.018, 1.466, 12.341], [9.465, 2.635, 5.392], [1.71, 4.64, 10.852], [4.958, 1.707, 6.143], [1.26, 6.576, 5.443], [10.224, 6.617, 6.007], [4.527, 5.026, 11.751], [2.978, 5.58, 11.399], [5.329, 2.393, 10.212], [5.649, 6.08, 16.615], [5.891, 5.716, 7.111], [1.317, 1.88, 8.411], [0.708, 3.971, 6.915], [6.183, 0.287, 9.458], [4.88, 2.881, 13.602], [0.189, 0.71, 8.569], [9.818, 6.382, 7.579], [8.716, 6.845, 11.857], [0.458, 9.828, 7.736], [9.933, 0.17, 5.444], [6.936, 1.735, 10.107], [9.016, 1.282, 6.16], [1.736, 3.286, 11.658], [6.062, 6.858, 5.937], [0.156, 0.311, 10.111], [9.345, 1.273, 7.781], [4.539, 5.926, 8.003], [3.786, 7.748, 9.828], [2.402, 7.455, 7.472], [8.017, 6.24, 15.422], [9.585, 5.311, 5.269], [0.161, 0.117, 11.732], [2.805, 6.599, 14.25], [4.741, 8.423, 7.524], [5.575, 6.19, 11.613], [6.909, 7.037, 16.295], [5.104, 2.772, 8.625], [8.765, 8.248, 12.649], [5.697, 9.625, 5.446], [1.774, 3.389, 7.98], [0.415, 5.532, 11.217], [5.662, 4.224, 6.511], [5.828, 2.318, 12.406], [3.788, 7.325, 8.279], [6.708, 9.459, 10.115], [4.348, 4.377, 23.394], [7.848, 9.63, 23.412], [6.098, 1.713, 22.298], [7.848, 0.598, 22.02], [5.987, 4.232, 20.18], [5.971, 9.513, 19.554], [6.1, 8.335, 23.782], [4.349, 3.124, 21.81], [7.852, 8.379, 21.827], [6.284, 7.016, 20.198], [4.126, 8.585, 17.596], [6.096, 5.524, 23.827], [6.095, 0.278, 23.834], [0.655, 10.198, 17.912], [4.299, 6.41, 18.852], [3.988, 7.448, 15.967], [2.319, 5.943, 18.786], [6.095, 5.512, 18.697], [2.899, 4.185, 19.552], [4.348, 0.597, 22.012], [9.227, 0.415, 17.511], [0.726, 8.906, 19.578], [4.347, 9.631, 23.409], [0.848, 0.598, 22.013], [0.848, 4.378, 23.4], [5.785, 1.933, 16.75], [4.35, 8.377, 21.826], [4.307, 8.372, 19.625], [7.846, 4.377, 23.398], [4.296, 1.34, 17.926], [2.598, 0.281, 23.83], [2.691, 6.01, 16.752], [2.659, 9.604, 19.496], [8.221, 9.76, 16.336], [2.6, 6.967, 22.307], [9.594, 3.085, 23.773], [9.161, 9.801, 19.313], [9.625, 2.252, 19.972], [4.432, 2.776, 19.599], [1.092, 3.004, 19.613], [9.601, 8.337, 23.783], [7.671, 2.954, 19.614], [5.308, 0.283, 15.364], [5.453, 3.586, 17.906], [7.848, 5.852, 22.014], [9.597, 1.716, 22.302], [0.541, 4.813, 18.895], [9.599, 6.968, 22.308], [2.6, 5.526, 23.827], [0.898, 7.449, 18.327], [10.032, 1.768, 16.261], [8.053, 4.684, 18.618], [2.489, 7.232, 20.297], [2.599, 3.086, 23.765], [0.843, 3.125, 21.816], [9.599, 0.28, 23.834], [2.598, 1.714, 22.296], [7.847, 3.125, 21.812], [5.523, 2.958, 15.083], [9.598, 5.526, 23.828], [0.85, 5.85, 22.014], [10.389, 5.601, 13.935], [0.848, 8.376, 21.826], [7.635, 8.548, 19.735], [0.848, 9.632, 23.408], [6.099, 6.968, 22.306], [6.097, 3.083, 23.767], [1.498, 5.463, 15.195], [2.628, 1.812, 20.23], [3.525, 1.979, 13.55], [4.349, 5.85, 22.009], [2.598, 8.338, 23.78], [4.079, 8.803, 12.718], [6.121, 1.748, 20.211], [1.983, 1.008, 15.521], [9.462, 7.302, 20.133], [7.585, 1.725, 17.846], [9.583, 6.196, 18.294], [9.418, 8.018, 14.146], [2.781, 10.336, 17.379], [6.107, 8.167, 15.432], [7.959, 2.171, 12.246], [5.405, 8.2, 11.179], [3.476, 10.393, 14.026], [2.319, 7.66, 12.367], [7.553, 7.324, 17.814], [2.908, 9.018, 15.488], [7.806, 1.058, 14.004], [7.043, 9.935, 14.705], [10.446, 6.43, 16.204], [1.328, 3.447, 15.21], [1.574, 2.408, 17.75], [1.383, 2.183, 13.288]]}, "structure_after_r2SCAN": {"cell_angstrom": [10.5, 10.5, 29.0], "elements": "Si O O O O O Si Si Si O O Si O O O O Si O Si O O Si Si O O O Si O O Si O O Si Si O Si O Si O O Si Si Si O O O O O Si O O O O O O O O O Si O O O Si O Si O Si O O O Si O Hf Hf Hf O O O O O O O O O O O O Hf Hf Hf O O Hf Hf Hf O Hf Hf O Hf Hf O O O O O Hf O O O Hf Hf O Hf O O O Hf O Hf O O O O O O O O Hf O O O O O O Hf Hf Hf O Hf O O O O O O O O O Lu O Lu O Lu Lu Lu Sn O O O Sn O O O Lu", "tags": "111000101110100101011000000101000111100011001001010100101011011010010101222211222112211111121122212121211122111121112212211112222212212122211122111111111111111111111", "positions_angstrom": [[9.244, 5.274, 11.36], [8.943, 5.211, 9.75], [4.696, 0.717, 10.098], [1.648, 9.165, 5.544], [3.771, 7.743, 5.166], [7.476, 1.032, 5.807], [0.76, 1.826, 15.823], [8.667, 5.42, 8.22], [9.187, 6.294, 14.472], [9.536, 8.92, 11.557], [4.099, 4.217, 13.05], [5.131, 8.196, 5.953], [1.567, -0.832, 12.11], [7.151, 5.95, 8.1], [3.136, 3.356, 7.109], [7.099, 8.569, 12.79], [9.757, 3.975, 6.198], [8.755, 3.792, 11.803], [4.71, 3.02, 7.081], [4.106, 3.505, 10.596], [1.693, 4.33, 9.274], [0.182, 9.459, 6.16], [2.316, 7.725, 5.862], [6.136, 0.165, 7.829], [9.752, 8.157, 5.822], [8.655, 4.036, 7.386], [6.038, 0.501, 6.269], [10.092, 0.955, 12.392], [9.465, 2.635, 5.392], [1.52, 4.728, 10.807], [4.958, 1.707, 6.143], [1.26, 6.576, 5.443], [10.224, 6.617, 6.007], [4.285, 4.785, 11.525], [2.874, 5.636, 11.136], [5.22, 2.306, 10.227], [5.344, 5.693, 16.029], [5.891, 5.716, 7.111], [1.317, 1.88, 8.411], [0.708, 3.971, 6.915], [6.137, 0.183, 9.428], [4.757, 2.702, 13.231], [0.189, 0.71, 8.569], [9.818, 6.382, 7.579], [8.329, 6.606, 11.76], [0.458, 9.828, 7.736], [9.933, 0.17, 5.444], [6.93, 1.546, 9.997], [9.016, 1.282, 6.16], [1.448, 3.597, 11.908], [6.062, 6.858, 5.937], [0.056, 0.244, 10.066], [9.345, 1.273, 7.781], [4.539, 5.926, 8.003], [3.674, 7.783, 9.888], [2.402, 7.455, 7.472], [7.673, 5.976, 14.873], [9.585, 5.311, 5.269], [0.07, -0.352, 11.572], [2.101, 6.708, 13.402], [4.741, 8.423, 7.524], [5.45, 5.814, 11.34], [6.579, 6.69, 15.824], [5.104, 2.772, 8.625], [8.593, 8.02, 12.501], [5.697, 9.625, 5.446], [1.774, 3.389, 7.98], [0.365, 5.807, 11.079], [5.662, 4.224, 6.511], [5.81, 2.495, 11.951], [3.788, 7.325, 8.279], [6.669, 9.306, 9.989], [3.941, 3.778, 22.916], [7.441, 9.031, 22.934], [5.691, 1.114, 21.819], [7.441, -0.001, 21.542], [5.556, 3.807, 19.654], [5.634, 9.037, 19.341], [5.693, 7.737, 23.303], [3.942, 2.526, 21.331], [7.445, 7.78, 21.349], [5.761, 6.496, 19.674], [4.008, 8.514, 17.308], [5.689, 4.926, 23.349], [5.688, -0.32, 23.355], [0.285, 9.858, 17.664], [3.84, 6.203, 17.94], [3.725, 7.167, 15.939], [1.905, 5.461, 18.164], [5.67, 5.074, 18.157], [2.474, 3.787, 19.139], [3.941, -0.002, 21.534], [8.929, 0.177, 17.386], [0.3, 8.373, 19.187], [3.941, 9.033, 22.931], [0.441, -0.0, 21.535], [0.441, 3.78, 22.922], [5.438, 1.676, 16.383], [3.943, 7.778, 21.348], [3.966, 7.933, 19.238], [7.44, 3.778, 22.92], [4.0, 0.979, 17.563], [2.191, -0.317, 23.352], [2.292, 5.645, 16.019], [2.236, 9.055, 19.157], [7.984, 9.471, 16.158], [2.193, 6.368, 21.828], [9.188, 2.486, 23.295], [8.797, 9.32, 19.025], [9.247, 1.723, 19.331], [4.02, 2.351, 19.171], [0.732, 2.547, 19.145], [9.194, 7.739, 23.305], [7.243, 2.55, 19.224], [5.095, 0.032, 15.096], [4.811, 3.33, 17.384], [7.442, 5.254, 21.536], [9.19, 1.117, 21.823], [0.154, 4.289, 18.265], [9.193, 6.37, 21.83], [2.193, 4.927, 23.349], [0.502, 6.99, 17.831], [9.718, 1.471, 16.03], [7.565, 4.262, 18.088], [2.161, 6.571, 19.776], [2.192, 2.487, 23.287], [0.436, 2.526, 21.337], [9.192, -0.318, 23.356], [2.191, 1.116, 21.818], [7.441, 2.527, 21.334], [5.479, 2.674, 14.638], [9.191, 4.927, 23.349], [0.443, 5.251, 21.535], [9.922, 5.421, 13.329], [0.442, 7.777, 21.348], [7.254, 8.034, 19.302], [0.441, 9.033, 22.93], [5.692, 6.369, 21.828], [5.69, 2.485, 23.288], [1.184, 5.169, 14.426], [2.234, 1.308, 19.712], [3.558, 1.586, 13.067], [3.942, 5.252, 21.531], [2.191, 7.739, 23.302], [4.186, 8.598, 12.494], [5.73, 1.321, 19.732], [1.642, 0.734, 14.953], [9.074, 6.741, 19.651], [7.153, 1.458, 17.427], [9.182, 5.69, 17.798], [9.275, 7.854, 13.974], [2.421, 10.078, 17.228], [5.824, 7.933, 15.114], [7.984, 1.881, 11.923], [5.775, 7.892, 11.211], [3.352, 10.032, 13.94], [2.573, 7.704, 11.659], [7.211, 6.894, 17.348], [2.618, 8.692, 15.319], [7.533, 0.641, 13.499], [6.847, 9.682, 14.573], [10.151, 5.833, 15.699], [0.968, 3.134, 14.772], [1.418, 1.944, 17.278], [1.422, 1.868, 13.009]]}, "run_times": ["melt and quench of 2 cells with the learned potential PET-MAD, 64 runs (165 atoms): 3,863 to 7,156 s each on 4 vCPUs (AMD EPYC).", "r²SCAN relaxation, 128 runs (165 atoms): 141 to 1,082 s each on 16 vCPUs (AMD EPYC, Intel Xeon).", "HSE06 single point, 4 runs (165 atoms): 471 to 678 s each on 16 vCPUs (AMD EPYC)."]}